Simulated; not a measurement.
{"formula": "LaRh3B", "space_group": "Pm-3m", "property": "surface energy and work function", "of": {"face": "(1 1 0)", "termination": "half a plane of Rh, with LaRhB at 1.51 Å beneath it as cut"}, "method": {"name": "r²SCAN on a slab", "program": "dft", "known_error": "In our r²SCAN tests, work functions were 0.2 eV too low on average and up to 0.7 (37 faces of 16 crystals), and five elements' mean surface energies within 21% of measurement; compounds' are untested."}, "notes": ["The surface stress is rough: in our test on one face of a metal, it went from 0.8 to 1.9 N/m with the mesh and the thickness.", "The cut leaves half of one plane on each side, and a face that ends in a whole plane can have very different values.", "The cut breaks 23.4 La–Rh (3.01 Å), 23.4 Rh–Rh (3.01 Å) and 7.8 Rh–B (2.13 Å) bonds per nm², for the two new faces together.", "The slab is bare and stoichiometric. A learned potential (PET-OMat) chose its cut and starting positions, from which r²SCAN relaxed it. A reconstruction may have been missed, and no other thickness was tried."], "caution": "Some of these results are doubtful; see the notes after them.", "structure": {"cell": {"a": 4.258}, "sites": [["La", "1a", 0, 0, 0], ["Rh", "3c", 0, 0.5, 0.5], ["B", "1b", 0.5, 0.5, 0.5]], "relaxed_in": "r²SCAN", "starting_structure": "a measured one from the Crystallography Open Database", "slab": {"atoms": 40, "thickness_A": 12.0, "surface_cell": {"a": 6.02, "b": 8.52, "gamma": 90.0}}}, "values": {"surface_energy_J_per_m2": 1.81, "work_function_eV": 3.64, "tensile_surface_stress_averaged_over_directions_N_per_m": 2.1, "outer_atoms_move_out_from_slab_middle_A": {"Rh": -0.29}}, "ground_state": {"method": "r²SCAN", "program": "dft", "energy_above_hull_meV_per_atom": 0, "magnetic_order": "ferromagnetic", "kind_of_order_is_decided_in_this_method": false}, "notes_on_the_results": {"notes": ["The slab loses the crystal's weak moments, of up to 0.20 μB, so its energy is counted from the crystal without them. A run can lose moments even where they would lower its energy, so a slab with moments may be lower.", "Another cut of this face gives 1.92 J/m², as the mean of its two sides.", "The remaining notes are on the crystal's structure and ground state.", "The magnetic order is undecided, since the lowest states are too close to rank with confidence. DFT often gives a metal weak moments that the real one lacks, so this one's may not be real."]}, "run_times": {"this_property": ["The learned potential PET-OMat, first guess at the structure, which DFT may not use (5 atoms): 13 s on 4 vCPUs (Intel Xeon).", "The learned potential PET-OMat, screening and relaxations of candidate slabs, 3 runs (at most 96 atoms): from 30 s (1 face) to 96 s (7 faces) on 16 vCPUs (AMD EPYC), summing to 2.8 min.", "r²SCAN relaxation in a fixed cell, 6 runs (spin-polarised, cell with vacuum): from 23 s (15 atoms, 81 k-points, 5 steps) to 3.4 min (50 atoms, 24 k-points, 5 steps) on 16 vCPUs (AMD EPYC), summing to 11 min.", "r²SCAN single point, 8 runs: from 20 s (10 atoms, 1,386 k-points) to 2.4 min (50 atoms, 54 k-points, spin-polarised, cell with vacuum) on 16 vCPUs (AMD EPYC), summing to 8.4 min.", "r²SCAN single point, 3 runs (5 atoms, spin-polarised): from 28 s (2,187 k-points) to 74 s (2,574 k-points) on 4 vCPUs (AMD EPYC), summing to 2.2 min.", "Together these used 6.0 vCPU-hours.", "These runs were for 5 cuts of its faces together."]}}